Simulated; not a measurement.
{"formula": "KDyS2", "space_group": "R-3m", "property": "point defect", "of": {"defect": "interstitial Dy"}, "method": {"name": "HSE06 supercell at one k-point, with the atoms held where r²SCAN+rVV10 left them after a search in PBEsol, and corrected for its size, with the 4f electrons of Dy held in the core, as many as Dy³⁺ has", "program": "VASP 6.6.1, with our DFT code for the band gap and the permittivities, and pydefect 0.10.1 for the correction", "known_error": "This sort of defect wasn't checked systematically, but donors' levels deeper than 0.1 eV were 0.3 eV from measured ones on average, and anion vacancies' 0.5 eV; any level at which the 4f shell of Dy gains or loses an electron is missing, and so is any charge that needs one."}, "notes": ["Charges from +3 to −3 were calculated, in a supercell of 48 atoms whose images lie 11.1 Å apart. There, at one mean-value k-point, away from Γ, VASP relaxed 19 defect structures with PBEsol, and then, with r²SCAN+rVV10, the best at each charge that the defect held. A relaxation stops, often at its first step in the second functional, once it is predicted to gain under 4 meV more in the first or 8 meV in the second, and that gain is counted. One that runs out of steps may have up to 50 meV left. The size correction (after Kumagai and Oba) uses a static permittivity of 6.9 to 13.2 by axis.", "Each charge's spin was chosen at a k-point that splits degenerate levels, and in PBEsol unless another came close there, so a higher one may be the true one. Only its likeliest places were calculated, so a lower one may have been missed. Only the nearest neighbours are listed, so longer bonds may be left out.", "The remaining notes are on the crystal's structure and ground state.", "Dy is calculated as trivalent, with its 4f electrons held in the core, so their moment and levels are left out. Its PAW file is pslibrary's, regenerated with an added f projector that was set by agreement with VASP.", "The gap in r²SCAN+rVV10 is usually too narrow, but the 4f levels that are left out, above all Pr's and Tb's, can really lie inside a wide gap, and make the real one narrower still."], "caution": "Some of these results are doubtful; see the notes after them.", "structure": {"cell": {"a": 4.016, "c": 21.791}, "sites": [["K", "3a", 0, 0, 0], ["Dy", "3b", 0, 0, 0.5], ["S", "6c", 0, 0, 0.2347]], "relaxed_in": "r²SCAN+rVV10", "starting_structure": "a measured one from the Crystallography Open Database"}, "values": {"host_band_gap_eV": 3.22, "stable_charges": [3, 2, 1, 0], "transition_levels": [{"charges": "+3/+2", "above_valence_band_eV": 2.23, "below_conduction_band_eV": 0.99}, {"charges": "+2/+1", "above_valence_band_eV": 2.67, "below_conduction_band_eV": 0.54}, {"charges": "+1/0", "above_valence_band_eV": null, "below_conduction_band_eV": null}]}, "ground_state": {"method": "r²SCAN+rVV10", "program": "our DFT code", "energy_above_hull_meV_per_atom": 0, "magnetic_order_without_4f_moments": "none"}, "notes_on_the_results": {"notes": ["VASP then ran HSE06 on five of the defect's structures and on the perfect cell, with the atoms held. Those are the states that were stable in r²SCAN or might become so, and the hybrid hasn't tested any other charge. The valence-band top is the perfect cell's highest level, moved by r²SCAN's step from its k-point to the true top, and the gap of 3.2 eV is HSE06's by our DFT code. The 4f electrons of Dy are held in the core, so any band edge, level or trapping that they would bring is left out.", "A carrier that is widely spread in r²SCAN isn't shown to be localised in the hybrid. In so small a cell its exchange with itself and the size correction then make its level too deep, so that isn't settled.", "As the Fermi level rises through the gap, the defect's charge goes from +3 to +2, then +1, then 0. (+3/+2) lies 2.23 eV above the valence-band top and 0.99 eV below the conduction-band bottom. (+2/+1) lies 2.67 eV above the valence-band top and 0.54 eV below the conduction-band bottom. (+1/0) isn't settled, and came out 3.15 eV above the valence-band top and 0.06 eV below the conduction-band bottom. No negative state was found to be stable in the gap (though the crossing (0/−1) lies only 0.15 eV inside the conduction band).", "Counting from the valence-band top, the study from r²SCAN+rVV10's energies, in the same gap, has (+3/+2) at 2.19 eV; (+2/+1) at 2.79 eV; (+1/0) at 3.04 eV. Not all of that study's levels are settled.", "At a charge of +3, it has 4 S at 2.56 to 2.64 Å and 3 K at 3.07 Å. At a charge of +2, with one unpaired electron and 74% of the atoms' spin on two Dy, it has 4 S at 2.58 to 2.68 Å and 3 K at 3.05 to 3.09 Å. At a charge of +1, with two unpaired electrons and 55% of the atoms' spin on two Dy, it has 4 S at 2.59 to 2.70 Å, 3 K at 3.06 Å and 1 Dy at 3.11 Å. At a charge of 0, with three unpaired electrons and 50% of the atoms' spin on two Dy, it has 4 S at 2.59 to 2.74 Å, 3 K at 3.02 Å and 1 Dy at 3.08 Å.", "At a charge of +1 a carrier has a wide orbital, which in so small a cell gains up to 0.11 eV too much by exchange with itself, so it may be bound that much less.", "HSE06 often makes so wide a gap too narrow, by a few tenths of an eV or, in the widest, by over 2 eV, so levels may lie further from one edge or both than is given, and one just inside the true gap may be missed.", "The remaining notes are on the crystal's structure and ground state.", "Learned potentials relaxed some other structures of this formula and put them higher, and DFT didn't calculate them, so one may still be lower."]}, "run_times": {"this_property": ["Our DFT code, r²SCAN single point, 2 runs (4 atoms): 6 s (108 k-points) and 8 s (400 k-points) on 4 vCPUs (AMD EPYC).", "Our DFT code, r²SCAN single point with band energies, 3 runs (4 atoms): from 6 s (108 k-points, bands at 8 k-points) to 8 s (108 k-points, bands at 68 k-points) on 4 vCPUs (AMD EPYC), summing to 20 s.", "Our DFT code, HSE06 single point (4 atoms, 108 k-points): 11 s on 16 vCPUs (AMD EPYC).", "Our DFT code, r²SCAN DFPT Γ-point phonons, permittivity and Born charges with their ground state (4 atoms, 108 k-points, 256-point k-mesh for the field's response in a reduced basis, 400-point k-mesh for the sum of the electric susceptibility): 2.8 min on 4 vCPUs (AMD EPYC).", "pydefect, finite-size charge corrections, 28 runs: 2 to 3 s each on 4 vCPUs (AMD EPYC), summing to 60 s.", "Its runs, timed or not, include those on the perfect crystal, and the semilocal search for the defect's structures."]}}